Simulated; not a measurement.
{"formula": "WRh6Pt", "space_group": "C2/m", "property": "electric field gradients and quadrupole couplings", "method": {"name": "r²SCAN", "program": "dft", "known_error": "These runs use's own PAW data, which differ from the ground state's."}, "notes": ["The gradients are for atoms at rest. Vzz is the tensor's principal value of largest size. A site's number counts its element's sites in the structure's order.", "Spin–orbit coupling is left out, which can move the gradients at and beside W and Pt. In our tests it moved some heavy elements' by next to nothing, and Bi's in Bi₂Se₃ by over half.", "We haven't compared a gradient at W and Pt with measurement, so the known error doesn't cover it."], "caution": "Some of these results are doubtful; see the notes after them.", "structure": {"cell": {"a": 8.584, "b": 3.835, "c": 7.677, "beta": 116.58}, "sites": [["W", "2a", 0, 0, 0], ["Rh", "4i", 0.247, 0, 0.3694], ["Rh", "4i", 0.2519, 0, 0.8783], ["Rh", "4i", 0.4988, 0, 0.7582], ["Pt", "2c", 0, 0, 0.5]], "relaxed_in": "r²SCAN", "starting_structure": "a calculated one from the Alexandria database"}, "values": {"sites": {"W": {"Vzz_1e21_V_per_m2": 2.4, "asymmetry": 0.99}, "Rh1": {"Vzz_1e21_V_per_m2": 1.24, "asymmetry": 0.21}, "Rh2": {"Vzz_1e21_V_per_m2": -1.76, "asymmetry": 0.7}, "Rh3": {"Vzz_1e21_V_per_m2": 1.03, "asymmetry": 0.18}, "Pt": {"Vzz_1e21_V_per_m2": -1.52, "asymmetry": 0.88, "Vzz_axis": "along b"}}}, "ground_state": {"method": "r²SCAN", "program": "dft", "energy_above_hull_meV_per_atom": 42, "magnetic_order": "none"}, "notes_on_the_results": {"notes": ["By Löwdin's projections in the DFT code, Pt's d orbitals hold 8.90 electrons, and dxy + dx²−y² − (dxz + dyz)/2 − dz² is −0.05, with z along the axis of Vzz. These counts move charge from anions to cations, so they compare only between sites with like neighbours, and to about 0.03 electron. A positive imbalance makes Vzz more positive, but uneven p orbitals, which aren't counted, often outweigh it.", "The gradient at Pt is what is left of large parts that cancel.", "At W, Rh1, Rh2 and Rh3, a coarser mesh of k-points may change the gradient by up to a quarter, or by 0.04 × 10²¹ V/m² where it is small.", "Where the asymmetry is near 1, Vzz's sign and axis say little."]}, "run_times": {"this_property": ["r²SCAN single point with electric field gradients (8 atoms, 3,600 k-points): 68 s on 16 vCPUs (Intel Xeon).", "r²SCAN single point with electric field gradients on a coarser k-mesh as a check (8 atoms, 1,920 k-points): 92 s on 4 vCPUs (Intel Xeon).", "r²SCAN single point (8 atoms, 810 k-points): 17 s on 16 vCPUs (AMD EPYC).", "Together these used 29 vCPU-minutes."]}}